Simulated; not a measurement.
{"formula": "Ag3OsCl2F6", "space_group": "C2/m", "property": "refractive index and optical absorption", "method": {"name": "r²SCAN by independent particles, moved to HSE06's gap, without excitons, local fields, phonons or spin–orbit coupling", "program": "dft", "known_error": "We have no test on magnets, and in our tests on 54 other crystals with direct gaps over 1.2 eV, it missed the refractive index measured below the gap by 3% on average."}, "notes": ["In a magnet one shift for all transitions is crude, and those within an ion's own shell, which colour many such crystals, are missing. If p, d or f levels of Os form a band edge, spin–orbit coupling mixes them, which can brighten a weak or forbidden transition, though not one that parity forbids.", "Spin–orbit coupling, which is left out, may change the gap and this spectrum.", "The onsets share the error of HSE06's gap. In our one test on a magnet of a 4d or 5d metal HSE06's gap was about 2 eV wider than the measured one, and in 44 magnetic insulators of 3d metals it missed by 0.7 eV on average.", "The remaining notes are on the crystal's structure and ground state.", "With spin–orbit coupling a gap in r²SCAN is usually too narrow, so it needn't be nearer the real one than the gap without.", "The magnetic orders were compared without spin–orbit coupling, which is strong on Os, and can change which is lowest.", "r²SCAN can choose the wrong magnetic order, or give one to a crystal that really has none."], "caution": "The crystal's structure or ground state is in some doubt; see the notes after the results.", "structure": {"cell": {"a": 13.401, "b": 6.974, "c": 4.568, "beta": 92.09}, "sites": [["Ag", "2a", 0, 0, 0], ["Ag", "4f", 0.25, 0.25, 0.5], ["Os", "2d", 0, 0.5, 0.5], ["Cl", "4i", 0.1817, 0, 0.1661], ["F", "4i", 0.3865, 0, 0.7342], ["F", "8j", 0.063, 0.3045, 0.7277]], "relaxed_in": "r²SCAN", "starting_structure": "a calculated one from the Alexandria database"}, "values": {"refractive_index_at_long_wavelengths": 1.9, "electronic_permittivity": 3.6, "refractive_index_at_589_nm": 2.42, "refractive_index_at_589_nm_by_polarisation": {"along c": 2.02, "along b": 2.41, "perpendicular to the bc plane": 2.77}, "birefringence_at_long_wavelengths": 0.166, "birefringence_at_589_nm": 0.749, "abbe_number": null, "onset_of_direct_absorption_at_1_per_μm_eV": 2.09, "onset_above_band_gap_eV": 0.05, "onset_of_direct_absorption_at_10_per_μm_eV": 2.21, "direct_absorption_at_589_nm_per_μm": 1.6, "efficiency_of_an_ideal_solar_cell_0.5_μm_thick_by_direct_absorption_percent": 17.8}, "ground_state": {"method": "r²SCAN", "program": "dft", "energy_above_hull_meV_per_atom": 4, "magnetic_order": "antiferromagnetic"}, "notes_on_the_results": {"notes": ["Every transition is moved up by 0.94 eV, which makes the least direct gap 2.07 eV, as in HSE06. The band gap in HSE06 is 2.04 eV, and without phonons nothing is absorbed between the two.", "The transition across r²SCAN's least direct gap is forbidden or nearly so: its Kane energy 2|p|²/m is under 0.01 eV. No transition at that point up to 3.0 eV higher has a mean Kane energy of 1 eV.", "The polarisations' onsets lie close together: their spread, from where one reaches 1 per μm to where all do, is 0.05 eV.", "Up to 9 eV, the mean ε₂, smoothed by 0.1 eV, has 5 peaks, of which the lowest in energy and the most prominent are 2.8 at 2.4 eV, 0.66 at 3.6 eV, 3.2 at 6.2 eV and 3.3 at 6.7 eV.", "Light of 589 nm lies above the direct gap, so the index there is the real part of a complex one, which we haven't tested and which can change fast with the wavelength. The mean index doesn't rise from 656 nm to 486, where it is 2.10 and 1.65, so it has no Abbe number.", "Sunlight (AM1.5G) offers 13.8 mA/cm² above the band gap of 2.04 eV, of which a film 500 nm thick on a mirror, with no reflection at its front, absorbs 11.1. With only the radiative loss of a perfect absorber with that gap, a film's efficiency would be 17.8%.", "The remaining notes are on the crystal's structure and ground state.", "Without a U, the gap in r²SCAN of a compound with moments on an open d shell can be several times too narrow."]}, "run_times": {"this_property": ["HSE06 single point with band energies (24 atoms, 3×3×3 k-mesh, bands at 8 k-points, spin-polarised): 1.8 min on 16 vCPUs (Intel Xeon).", "r²SCAN single point with independent-particle optics (24 atoms, 96 k-points, 48-point k-mesh for the optics, 224 bands, k·p interpolation between the k-points, spin-polarised): 59 s on 16 vCPUs (AMD EPYC).", "r²SCAN single point with independent-particle optics (24 atoms, 96 k-points, 1 k-point for the optics, 43 empty bands, spin-polarised): 49 s on 16 vCPUs (Intel Xeon).", "Together these used 58 vCPU-minutes."]}}